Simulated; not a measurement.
{"step": "Si3H8* → SiH3SiH2SiH2* + H*", "covered_by": "CH3CH(CH3)O*, 6 in the cell, or 4.4 a nm²", "face": "C54-TiSi₂(111)", "about": "Part of a network of reactions for the thermal atomic layer deposition of TiSi2 on itself. The slab was cut from the crystal at rev-vdW-DF2's lattice (a = 4.805, b = 8.267, c = 8.541 Å), and is 6.9 Å thick, with its lowest 42% of atoms held and Si outermost. In rev-vdW-DF2 it had the lowest surface energy of 26 endings of 9 low-index faces that aren't polar, each in its smallest cell, at chemical potentials midway between those of the film's equilibria with its two neighbouring solids. In rev-vdW-DF2's tests of this slab with Cl, CO and an adatom, a finer k-mesh than the energies' moved an energy of adsorption by up to 0.01 eV (1.1%), a wider cell (where the site was the same) by 0.006 eV (0.5%), and more held layers by 0.04 eV (3.5%), where the percentages are of those energies' mean size. The film is taken to be this form of the crystal, though it may grow in another, or be amorphous.", "method": "Plane-wave PAW DFT in our DFT code. rev-vdW-DF2 made the structures and vibrations, from starts that learned potentials proposed, and r²SCAN+rVV10, optB88-vdW and RPBE are single points on those structures. optB88-vdW is close kin to rev-vdW-DF2, so their agreement shows little. RPBE has no dispersion, so it binds large fragments too weakly, to the slab and to each other. A star marks what is adsorbed. Energies are electronic, with no zero-point energy unless they say so. PET-MAD ran with D3 dispersion. The slab is Ti24Si48, with its lowest 30 atoms held, in a cell of 1.36 nm² by 25 Å, with a dipole correction. Its k-mesh is 2×2 shifted for structures and 3×3 for energies, which are extrapolated from a Gaussian smearing of 0.2 eV. Each energy had a search for lower electronic states. rev-vdW-DF2's also tested for a magnet, and the other methods have spin only where it found one. In a bond or a structure the slab's atoms are marked (s) and the layer's (l), and z is from the slab's highest atom under the layer alone. Atoms count as bonded within 1.22 times the sum of their covalent radii plus 0.1 Å, and hollows of different stacking aren't told apart. Wavenumbers are with the slab held still, so by the reduced mass the stretch of a bond to one of its atoms is too low, by up to about half where that atom is much the lighter. The layer is held still too, so the stretch of a heavy atom's bond to one of its light atoms can be several times too low. The layer's copies are spectators, and whatever the equation names is added to them. Every structure has that same count, which stay whole on the slab but are arranged anew, and its energy is taken against the layer alone, as its own search arranged it, which needn't be the lowest way. What is added can squeeze the spectators into the rest of a small cell, which can cost more than on a wide face at this coverage. Only a metal atom that is added, bare or in a complex, may bond to spectators, and not if one of its ligands is their like. Any other bond to one counts as another species, and so as another step. Whether such a layer would form, or last at a process's temperature, isn't tested here. Each reactant and product is at its lowest found, in a cell of its own with the whole layer. But Si3H8* was sought by landing the free molecule, so a lower form may lie behind a barrier. A path may pass through such a form, and the values still count from the given one.", "the_layer_alone_in_rev-vdW-DF2": {"copies_by_their_bonds": {"O to 1 Si": 3, "O to 1 Si and 1 Ti": 3}, "it_rebuilds_the_face": "It moves atoms of the slab by up to about 1.1 Å."}, "search": "The learned potential PET-MAD began 18 scans and 40 guesses with the bonds half made, tried tops in 64 further arrangements of the spectators, and refined the lowest. DFT tried 2 of its lowest paths, and a lower one may exist. Moves between sites, of the spectators too, are taken to be faster than the step.", "known_errors": ["Against 15 barriers of small molecules on Ru, Rh, Ir and NiAl, derived from measurements (three are those of functionals that match molecular beams, one of them RPBE), the mean absolute error was 0.41 eV (46% of the mean size) in rev-vdW-DF2, 0.50 (55%) in r²SCAN+rVV10, 0.35 (39%) in optB88-vdW and 0.16 (18%) in RPBE. On average rev-vdW-DF2 put the 7 from the gas 0.56 eV (77%) too low, the 5 splittings on the surface 0.29 eV (31%) too low and the 3 recombinations 0.28 eV (22%) too high. In rev-vdW-DF2, 29 differences between them of over 0.2 eV (0.87 on average) were 58% off, and 86% had the right sign. So rev-vdW-DF2 missed our pass mark (0.2 eV and 25%, with differences under 50% off and 85% right in sign). RPBE met it. Trends between faces are barely tested. No measured case had a halogen, a precursor or a large ligand, or was on Mo or a silicide.", "That check is of clean faces. Among spectators only two values were checked, water's binding among O on Ru and CO's barrier to burning among O on Rh (with 0.44 of a layer, against the measured 0.5), and the mean absolute error was 0.18 eV (20% of the mean size) in rev-vdW-DF2, 0.33 (37%) in r²SCAN+rVV10, 0.18 (21%) in optB88-vdW and 0.27 (30%) in RPBE. These are too few for a pass.", "A lower arrangement may exist. A fragment that is no step's reactant has seldom had such a start.", "Of 161 random states and tops on covered faces, a search twice as long from another seed found one lower by over 0.1 eV for 29 (18%), by 1.12 eV at most, and only a higher one for 25. It found one for 1 of the 2 that had none.", "In 14 random cases with no spin in the narrower cells, VASP's r²SCAN+rVV10 gave the saddles' heights over their two ends within 0.008 eV of this program's on average (1.0% of their mean size), and 0.04 eV at worst."], "outcome": "The top is a saddle that was converged on DFT's forces, with a negative curvature along its mode. DFT relaxations from its two sides gave the structures before and after it. Those could stop at 0.05 eV/Å, so either may be a shelf and no true minimum.", "top_above_the_reactants_eV": {"covered": {"r²SCAN+rVV10": 1.85, "optB88-vdW": 2.27, "RPBE": 3.37}, "clean": {"rev-vdW-DF2": 0.17, "r²SCAN+rVV10": 0.17, "optB88-vdW": 0.28, "RPBE": 0.12}}, "top_above_the_free_molecule_eV": {"covered": {"r²SCAN+rVV10": 1.53, "optB88-vdW": 1.77, "RPBE": 3.56, "signs": "agree"}, "clean": {"rev-vdW-DF2": -0.63, "r²SCAN+rVV10": -0.65, "optB88-vdW": -0.43, "RPBE": 0.55}}, "top_above_the_products_eV": {"covered": {"r²SCAN+rVV10": 1.52, "optB88-vdW": 1.86, "RPBE": 1.72}, "clean": {"rev-vdW-DF2": 0.59, "r²SCAN+rVV10": 0.64, "optB88-vdW": 0.62, "RPBE": 0.45}}, "reaction_energy_eV": {"covered": {"rev-vdW-DF2": 0.32, "r²SCAN+rVV10": 0.32, "optB88-vdW": 0.41, "RPBE": 1.66, "range": "1.34 eV, 198% of their mean size (0.09 eV without RPBE)", "signs": "agree"}, "clean": {"rev-vdW-DF2": -0.41, "r²SCAN+rVV10": -0.47, "optB88-vdW": -0.34, "RPBE": -0.32}}, "rise_of_the_top_from_the_clean_face_eV": {"r²SCAN+rVV10": 2.18, "optB88-vdW": 2.2, "RPBE": 3.02, "signs": "agree"}, "rates": {"about": "By transition-state theory, at kT/h over the highest in free energy of the top and the two sides, with no tunnelling, diffusion or count of equivalent paths. Where two fragments meet, a constant is per site, and is to be multiplied by both coverages. The adsorbate's atoms vibrate harmonically on a rigid slab, with imaginary modes and those under 50 cm⁻¹ raised to that, which understates the entropy of what is loosely bound. They leave out the layer's own vibrations and the entropy of its arrangements.", "°C": [200, 300, 400], "forward": {"rev-vdW-DF2_zero_point_change_to_the_top_eV": -0.07, "rev-vdW-DF2_prefactor_over_the_top_at_300_°C_per_s": "1.7e+09", "log10_rate_constant_per_s": {"rev-vdW-DF2": [-11.3, -7.8, -5.3], "r²SCAN+rVV10": [-9.6, -6.4, -4.2], "optB88-vdW": [-14.1, -10.1, -7.3], "RPBE": [-25.9, -19.9, -15.6], "range": [16.3, 13.5, 11.4], "range_without_RPBE": [4.5, 3.7, 3.1]}}, "backward": {"rev-vdW-DF2_zero_point_change_to_the_top_eV": -0.09, "rev-vdW-DF2_prefactor_over_the_top_at_300_°C_per_s": "2.4e+11", "log10_rate_constant_per_s": {"rev-vdW-DF2": [-5.6, -2.7, -0.6], "r²SCAN+rVV10": [-3.9, -1.3, 0.6], "optB88-vdW": [-7.5, -4.2, -1.9], "RPBE": [-6.0, -3.0, -0.8], "range": [3.6, 2.9, 2.5], "range_without_RPBE": [3.6, 2.9, 2.5]}}, "from_the_gas": {"about": "Of an ideal gas that is trapped at every collision, and then either leaves or takes this step, on 15 sites a nm². It assumes a free way to where the path begins, which may be a ready hole in the layer, so the real chance may be orders of magnitude lower.", "collisions_per_site_and_s_at_10_Pa": [8400.0, 7600.0, 7000.0], "log10_chance_per_collision_if_the_way_in_is_free": {"rev-vdW-DF2": [-24.4, -21.3, -19.1], "r²SCAN+rVV10": [-22.9, -20.1, -18.1], "optB88-vdW": [-25.6, -22.3, -19.9], "RPBE": [-44.6, -38.0, -33.3], "range": [21.7, 17.9, 15.2], "range_without_RPBE": [2.7, 2.2, 1.8]}}}, "in_rev-vdW-DF2": {"apart": {"Si3H8*": "it lies clear of the slab", "H*": "H to 1 Si and 1 Ti", "SiH3SiH2SiH2*": "Si to 1 Si"}, "along_the_path": {"before": {"eV_against_the_top_on_the_structures_mesh": -0.08, "bonded": "Si to 1 Si and 1 Ti; H to 1 Ti (×3); Si to 2 Si and 2 Ti"}, "top": {"eV_against_the_top_on_the_structures_mesh": 0.0, "parting_Si8–H11_Å": 2.11, "bonded": "Si to 1 Si and 1 Ti; H to 1 Ti (×2); Si to 2 Si and 2 Ti; H to 1 Si and 1 Ti"}, "after": {"eV_against_the_top_on_the_structures_mesh": -0.02, "parting_Si8–H11_Å": 2.57, "bonded": "Si to 1 Si and 1 Ti; H to 1 Ti (×2); Si to 2 Si and 2 Ti; H to 1 Si and 1 Ti"}}, "at_the_top": {"bonds_to_the_slab_Å": {"Si5–Si(s)": [2.86], "Si5–Ti(s)": [2.9], "H7–Ti(s)": [1.92], "Si8–Si(s)": [2.54, 2.55], "Si8–Ti(s)": [2.61, 2.81], "H9–Ti(s)": [1.94], "H11–Ti(s)": [1.79], "H11–Si(s)": [1.84]}, "own_bonds_Å": {"Si1–H2": 1.49, "Si1–H3": 1.49, "Si1–H4": 1.51, "Si1–Si5": 2.36, "Si5–H6": 1.51, "Si5–H7": 1.61, "Si5–Si8": 2.39, "Si8–H9": 1.59, "Si8–H10": 1.53}, "bader_charge_e": -0.9, "bader_charges_e": {"Si1": 1.87, "Si5": 1.04, "Si8": 1.08}, "work_function_eV": {"the_layer_alone": 3.34, "with_it": 3.63}, "wavenumbers_cm-1": "96 110 123 131 169 193 223 295 339 359 429 478 488 537 544 574 596 636 657 685 843 886 917 1117 1170 1484 1552 1573 1904 2056 2096 2156 2171", "to_the_nearest_spectators_Å": ["H6–H(l) 1.93", "H2–H(l) 2.26", "Si1–H(l) 2.70"], "structure_Å": "Si1 0.00 0.00 2.15; H2 -0.20 1.40 1.69; H3 1.46 -0.33 2.14; H4 -0.41 -0.07 3.61; Si5 -1.37 -1.57 1.04; H6 -1.80 -2.41 2.21; H7 -0.53 -2.75 0.35; Si8 -3.46 -0.73 0.24; H9 -3.77 -2.17 -0.36; H10 -4.35 -0.85 1.49; H11 -3.12 1.35 0.07; Ti(s) -0.75 -2.69 -1.56; Si(s) 0.61 -0.54 -0.76; Ti(s) -3.79 -1.91 -2.28; Ti(s) -3.79 1.11 -1.58; Si(s) -1.75 -0.36 -1.60; Si(s) -5.76 -0.23 -0.75; Si(s) -2.60 3.08 -0.28; H(l) -2.56 -3.48 3.63; H(l) 0.06 3.59 1.18; H(l) 0.82 -2.56 2.39"}}, "notes": ["Si3H8* is bound differently on the clean face (Si to 1 Si and 1 Ti; H to 1 Si and 1 Ti; H to 1 Ti), so the two faces' values are of unlike states.", "In RPBE the reactant lies above the free molecule at this structure, so barriers and rates from that state mean little there."], "doubts": ["Some of these results are doubtful; see the notes after them."], "notes_on_the_results": {"doubts": ["Si3H8*, with the layer, moves an atom of the slab by about 1.12 Å, so it doesn't simply lie on the face as that was cut.", "In rev-vdW-DF2 1 of 6 starts of Si3H8* didn't stay as they were. The lowest of those became SiH3SiHSiH3* + H*, 2.01 eV above the given state, which may be short-lived.", "On PET-MAD 29 of 112 starts of Si3H8* broke up, so it may split where it reaches the slab, as most of those starts put it in a ready hole in the layer. Its state is only the lowest that stayed whole.", "In rev-vdW-DF2 2 of 5 starts of Si3H8* on the clean face didn't stay as they were. The lowest of those became SiH3SiHSiH3* + H*, 0.03 eV above the given state, which may be short-lived.", "On PET-MAD 20 of 112 starts of Si3H8* on the clean face broke up, so it may split as it lands. Its state is only the lowest that stayed whole.", "H*, with the layer, moves an atom of the slab by about 1.46 Å, so it doesn't simply lie on the face as that was cut.", "SiH3SiH2SiH2*, with the layer, moves an atom of the slab by about 1.19 Å, so it doesn't simply lie on the face as that was cut.", "On a rigid slab the saddle has no imaginary mode, so its lowest one is left out of the rates.", "The top, with the layer, moves an atom of the slab by about 1.59 Å, so it doesn't simply lie on the face as that was cut.", "The way on from there wasn't followed, so the barrier may be too low."]}, "run_times": ["a search for a fragment's layers with the learned potential PET-MAD (204 atoms): 7,792 s on 16 vCPUs (AMD EPYC).", "anneals by molecular dynamics, and relaxations with a learned potential, and not DFT (138 atoms): 134 s on one shared H100.", "relaxations with a learned potential, and not DFT (138 atoms): 3 s on one shared H100.", "rev-vdW-DF2 relaxation of a slab in our DFT code, 5 runs (138 atoms): 222 to 410 s each on 16 vCPUs (AMD EPYC, Intel Xeon).", "rev-vdW-DF2 single point on a slab in our DFT code, with a search for lower electronic states, 3 runs (138 to 149 atoms): 53 to 402 s each on 16 vCPUs (AMD EPYC).", "a search for a fragment's poses with the learned potential PET-MAD (83 atoms): 1,193 s on 16 vCPUs (AMD EPYC).", "a search for a step's saddles with the learned potential PET-MAD, 2 runs (83 to 149 atoms): 740 to 3,722 s each on 16 vCPUs (AMD EPYC, Intel Xeon).", "a search for a fragment's poses among spectators with the learned potential PET-MAD (149 atoms): 3,131 s on 16 vCPUs (Intel Xeon).", "rev-vdW-DF2 search for a saddle and its ends in our DFT code, with the learned potential PET-MAD choosing the steps (149 atoms): 524 s on 16 vCPUs (AMD EPYC).", "r²SCAN+rVV10 single point on a slab in our DFT code, with a search for lower electronic states, 2 runs (138 to 149 atoms): 148 to 217 s each on 16 vCPUs (AMD EPYC).", "optB88-vdW single point on a slab in our DFT code, with a search for lower electronic states, 2 runs (138 to 149 atoms): 53 to 77 s each on 16 vCPUs (AMD EPYC).", "RPBE single point on a slab in our DFT code, with a search for lower electronic states, 2 runs (138 to 149 atoms): 62 to 77 s each on 16 vCPUs (AMD EPYC, Intel Xeon).", "rev-vdW-DF2 force constants of an adsorbate by finite differences in our DFT code, 2 runs (149 atoms): 418 to 625 s each on 16 vCPUs (AMD EPYC)."]}